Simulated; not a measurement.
{"formula": "AgHgCl", "space_group": "Pmn2_1", "property": "spin–orbit splittings at the band edges", "method": {"name": "r²SCAN with spin–orbit coupling", "program": "dft", "known_error": "In our tests on 11 semiconductors with no atom heavier than tellurium, r²SCAN's split-off energies were typically 5% under the measured ones (in Carrier and Wei, arXiv:cond-mat/0403409), while its gaps are usually too narrow, and its spin splittings have had only one test against measurement (Sakano et al., arXiv:1205.3005)."}, "notes": ["The bands, and so the gap, were made self-consistent with spin–orbit coupling, with no atom moved.", "Coordinates of k are in the reciprocal axes of the conventional cell.", "The remaining notes are on the crystal's structure and ground state.", "r²SCAN+rVV10 puts Cu's and Ag's filled d levels too high, so such a compound's gap is typically 1 to 2 eV too narrow, and can close."], "caution": "Some of these results are doubtful; see the notes after them.", "values": {"r²SCAN_gap_without_the_coupling_eV": 0.3, "r²SCAN_gap_with_the_coupling_eV": 0.23, "valence_top_at": "near k = (0.34, 0, 0)", "conduction_bottom_at": "zone-boundary point k = (0.5, 0, 0.5)", "valence_spin_splitting_meV": 34, "conduction_spin_splitting_meV": 0, "conduction_spin_splitting_coefficient_α_eV_Å": 0.13}, "structure": {"cell": {"a": 3.612, "b": 6.993, "c": 5.574}, "sites": [["Ag", "2a", 0, 0.2143, 0], ["Hg", "2a", 0, 0.5735, 0.2211], ["Cl", "2a", 0, 0.877, 0.8244]], "relaxed_in": "r²SCAN+rVV10", "starting_structure": "a calculated one from the Alexandria database"}, "ground_state": {"method": "r²SCAN+rVV10", "program": "dft", "energy_above_hull_meV_per_atom": 57, "magnetic_order": "none"}, "notes_on_the_results": {"notes": ["In so narrow a gap the coupling may have inverted the bands, which this calculation doesn't check.", "Without the coupling, neither edge is a threefold level that lies clear of the other bands, so no split-off energy is given.", "Spins at the valence edge: the band's two branches lie 34 meV apart, with their spins along [0 1 0]. The edge is a valley away from the k-points at which time reversal makes them meet, so it has no linear coefficient.", "Spins at the conduction edge: the band's two branches lie within 1 meV of each other. Near the zone-boundary point k = (0.5, 0, 0.5) they part by 2αk, with a linear coefficient α of 0.13 eV Å along [0 0 1] and next to nothing across it. The two branches carry next to no spin. What they have is about 3% of a full spin, and its share on one axis, 100%, doesn't count."]}, "run_times": {"this_property": ["r²SCAN single point, 2 runs (6 atoms): 8 s (72 k-points) and 17 s (280 k-points) on 4 vCPUs (Intel Xeon).", "r²SCAN single point with band energies, 3 runs (6 atoms, 144 k-points): from 14 s (bands at 17 k-points) to 26 s (bands at 176 k-points) on 4 vCPUs (Intel Xeon), summing to 56 s.", "r²SCAN+SOC single point with band energies (6 atoms, 108 k-points, with a search for the band edges over many further k-points): 23 s on 16 vCPUs (Intel Xeon).", "Together these used 12 vCPU-minutes."]}}